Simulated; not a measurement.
{"formula": "BN", "space_group": "F-43m", "property": "a dopant's or impurity's charge states, levels and formation energy", "of": {"defect": "Y on B's site"}, "series": ["Guests on B's site in BN (F-43m)", "Y on B's site in different crystals"], "results": {"r²SCAN": {"method": {"name": "r²SCAN supercell at one k-point, searched from several starting structures in PBEsol, corrected for its size, and set against HSE06's band edges, with the energies of the states that are stable or nearly so from a larger supercell of 280 atoms", "program": "VASP 6.6.1 for the supercells and the alignment of the band edges, and our DFT code for the host's permittivities, gap in HSE06 and competing phases, with our own scripts for the search, the relaxations and the size correction", "known_error": "As it's run here, against 16 measured levels of s and p elements on a site (12 in Si or Ge), this method was 0.09 eV off on average, or 7% of the gap (34% at worst), where guessing mid-gap is 31% off. That passed our mark. It gave no value for 2 more. The tests of the method as it's run here weren't blind: the calculation, and our rules for which values count, were refined after results on those cases had been seen, though nothing was fitted to them. Localised holes have come out as much as 0.8 eV too deep, which for Zn in Ga₂O₃ was 108% of the measured depth. Formation energies were checked only for 8 interstitial 3d metals in Si, and were 0.43 eV (16%) from measured ones on average, and mostly too low.", "formation_energies": "They are VASP's, all lowered by 0.14 eV, which is our DFT code's difference from it on single points at a charge of 0, each with its own elements. That is because VASP's PAW files here are lighter."}, "values": {"host_band_gap_in_HSE06_eV": 5.79, "stable_charges": [1, 0], "transition_levels": [{"charges": "+1/0", "rests_on": "the carrier's orbital in the distorted cell without it, which avoids self-interaction", "above_valence_band_eV": 0.63, "below_conduction_band_eV": 5.16, "kind": "hole localised at the defect"}], "formation_energy_with_fermi_level_at_valence_band_top_eV": {"+2": 9.29, "+1": 9.22, "0": 9.84}, "formation_energy_with_fermi_level_in_mid_gap_eV": 9.84, "growth_for_these_energies": {"chemical_potentials_from_elements_at_0_K_eV": {"Y": 0.0, "B": 0.0}}, "unpaired_electrons": {"+1": 1, "0": 0}, "capture_of_a_carrier": {"charge_before": 1, "captures": "electron", "zero_phonon_line_eV": 5.16, "relaxation_energy_eV": 0.62, "mean_phonon_energy_meV": 119, "huang_rhys_factor": 5.2, "classical_barrier_to_nonradiative_capture_eV": 8.34, "emission_peak_if_radiative_eV": 4.55, "emission_width_at_300_K_eV": 0.65}}, "bader_charges": {"method": "Bader's partition of r²SCAN's density in our DFT code, on VASP's structures and spins, in units of e. They are usually much smaller than formal charges.", "by_the_cell's_charge": {"0": {"guest": 1.87, "atom_that_it_replaces": 2.26, "nearest_neighbours": [{"element": "N", "count": 4, "mean_charge": -2.21, "in_the_perfect_crystal": -2.26}]}}}, "second_code": {"method": "Our DFT code repeated the stable states in r²SCAN as single points on VASP's structures and spins, with its own PAW files and its own energies of the elements. It then searched each for a lower electronic state, with the spin free and the atoms held. The structures, the band edges, any change in a larger supercell and any hydrogen-like estimate are taken from the first calculation, so those aren't checked. For a localised carrier only the closed shell at its structure was repeated, since its energy is taken from that.", "levels_above_valence_band": {"(+1/0)": {"VASP_eV": 0.63, "dft_eV": 0.62, "difference_as_percent_of_the_gap": -0.1}}, "formation_energy_from_the_elements_in_mid_gap": {"VASP_eV": 9.98, "dft_eV": 9.84, "difference_as_percent": -1.4}, "search_by_charge": {"0": "It found no state more than 0.05 eV lower."}}}, "HSE06": {"method": {"name": "HSE06 supercell at one k-point, with the atoms relaxed from where r²SCAN left them after a search in PBEsol, and corrected for its size, with r²SCAN's changes of energy in a larger supercell of 280 atoms", "program": "Our DFT code, after the semilocal runs in VASP 6.6.1, with our own scripts for the search, the relaxations and the size correction", "known_error": "As it's run here, against 18 measured levels of s and p elements on a site (13 in Si or Ge), this method was 0.08 eV off on average, or 9% of the gap (36% at worst), and mostly too high, where guessing mid-gap is 32% off. That passed our mark. The tests of the method as it's run here weren't blind: the calculation, and our rules for which values count, were refined after results on those cases had been seen, though nothing was fitted to them. It usually binds a localised hole less deeply than the study in r²SCAN does."}, "values": {"host_band_gap_eV": 5.79, "stable_charges": [1, 0], "transition_levels": [{"charges": "+1/0", "above_valence_band_eV": 0.29, "below_conduction_band_eV": 5.5}], "capture_of_a_carrier": {"charge_before": 1, "captures": "electron", "zero_phonon_line_eV": 5.5, "relaxation_energy_eV": 0.7, "mean_phonon_energy_meV": 93, "huang_rhys_factor": 7.5, "classical_barrier_to_nonradiative_capture_eV": 8.19, "emission_peak_if_radiative_eV": 4.79, "emission_width_at_300_K_eV": 0.62}}}, "DD-RSH-CAM": {"method": {"name": "DD-RSH-CAM supercell at one k-point, with the atoms relaxed from where r²SCAN left them after a search in PBEsol, and corrected for its size, with r²SCAN's changes of energy in a larger supercell of 280 atoms", "program": "Our DFT code, after the semilocal runs in VASP 6.6.1, with our own scripts for the search, the relaxations and the size correction", "known_error": "As it's run here, against 16 measured levels of s and p elements on a site (13 in Si or Ge), this method was 0.10 eV off on average, or 10% of the gap (42% at worst), and mostly too high, where guessing mid-gap is 31% off. That passed our mark. It gave no value for 2 more. The tests of the method as it's run here weren't blind: the calculation, and our rules for which values count, were refined after results on those cases had been seen, though nothing was fitted to them. Localised holes have come out over 1 eV too deep, which for Li in MgO is over 150% of the measured depth."}, "values": {"host_band_gap_eV": 6.54, "stable_charges": [1, 0], "transition_levels": [{"charges": "+1/0", "above_valence_band_eV": 0.72, "below_conduction_band_eV": 5.82}], "capture_of_a_carrier": {"charge_before": 1, "captures": "electron", "zero_phonon_line_eV": 5.82, "relaxation_energy_eV": 0.79, "mean_phonon_energy_meV": 113, "huang_rhys_factor": 7.0, "classical_barrier_to_nonradiative_capture_eV": 7.94, "emission_peak_if_radiative_eV": 5.03, "emission_width_at_300_K_eV": 0.72}}}}, "agreement": "The functionals r²SCAN, HSE06 and DD-RSH-CAM agree that this defect can turn positive (a donor level), and that it is stable at a charge of +1 and 0. A level counts here however deep it is, and needn't dope the crystal. The one level that can be compared is (+1/0): r²SCAN, HSE06 and DD-RSH-CAM put it 11%, 5% and 11% of the way up their gaps, and differ by 6% of the gap. These results aren't independent: the hybrids start from r²SCAN's structures and spins, or from each other's, and try no other charge, and r²SCAN takes HSE06's band edges.", "formation_energy_from_the_elements_in_mid_gap": {"about": "The guest comes from its element at 0 K, and any atom that it replaces returns to its own, so no compound limits their chemical potentials. The Fermi level is in the middle of HSE06's gap, and each method has its own lowest charge there. The elements have r²SCAN's structures and magnetic orders in each method, but for weak moments and moves worth under 0.05 eV, and any change that r²SCAN found in a larger supercell is added in each. Unless it's noted otherwise, the r²SCAN and rev-vdW-DF2 values are VASP's, shifted by our DFT code's difference from it on single points in r²SCAN. The HSE06 value comes from the same code and supercells as its levels, with no dispersion forces. The rev-vdW-DF2 value comes from single points in VASP on r²SCAN's structures and spins, at each charge within 0.5 eV of the lowest in r²SCAN. HSE06's and rev-vdW-DF2's formation energies haven't been checked against measurements. HSE06's value rests on elemental Y, and a hybrid is poorly suited to a metal with partly filled d bands.", "r²SCAN": {"program": "VASP, shifted towards our DFT code", "charge": 0, "energy_eV": 9.84}, "HSE06": {"program": "our DFT code", "charge": 0, "energy_eV": 9.71, "by_charge_with_fermi_level_at_valence_band_top_eV": {"+1": 9.42, "0": 9.71}}, "rev-vdW-DF2": {"program": "VASP, shifted towards our DFT code", "charge": 0, "energy_eV": 9.7}, "agreement": {"on_the_sign": "they agree", "spread_eV": 0.14, "spread_as_percent_of_the_mean_size": 1}}, "explaining_quantities": {"about": "These are for the first supercell, and the charges that came out stable, except those whose energy is only an estimate. Each functional relaxes from the last one's structure, and stops once it's predicted to gain under 8 meV more (16 in r²SCAN, after its first step), so distances may be a few hundredths of an Å off its own minimum, or still the last one's. One k-point can split bonds that should be equal, by as much as 6% for a soft centre in a narrow gap, and so a splitting of that size doesn't show a real distortion. A guest's move off its site may be false too. Orbitals are Kohn–Sham ones at the supercell's one k-point, which misses the band edges, and count from that functional's own valence-band top with no correction for the cell's charge, so they aren't transition levels. The nearest atoms needn't all be bonded.", "host_band_edges_on_r²SCAN's_structure_with_the_mean_potentials_aligned": {"r²SCAN": {"valence_band_top_eV": 0.0, "conduction_band_bottom_eV": 4.98}, "HSE06": {"valence_band_top_eV": -0.7, "conduction_band_bottom_eV": 5.09}}, "host_static_permittivity_in_r²SCAN_principal_values": [6.9, 6.9, 6.9], "r²SCAN": {"moments_and_shares": "within VASP's atomic spheres", "nearest_atoms_of_the_replaced_atom_Å": {"N": [1.56, 1.56, 1.56, 1.56]}, "by_charge": {"+1": {"nearest_atoms_Å": {"N": [1.95, 1.97, 1.98, 1.99]}, "guest_off_its_site_Å": 0.14, "largest_move_of_a_host_atom_Å": 0.53, "percent_of_the_trapped_carrier_on_the_guest": 27}, "0": {"no_atom_moved_in_this_functional": true, "nearest_atoms_Å": {"N": [1.95, 1.96, 1.97, 1.97]}, "guest_off_its_site_Å": 0.04, "largest_move_of_a_host_atom_Å": 0.41, "the_cell's_moment_μB": 0, "highest_filled_orbital": {"eV": 0.37, "percent_on_the_guest": 26}, "lowest_empty_orbital": {"eV": 5.66, "percent_on_the_guest": 12}}}}, "HSE06": {"moments_and_shares": "Hirshfeld's and Voronoi's, in our DFT code", "nearest_atoms_of_the_replaced_atom_Å": {"N": [1.56, 1.56, 1.56, 1.56]}, "by_charge": {"+1": {"nearest_atoms_Å": {"N": [1.93, 1.93, 2.01, 2.01]}, "guest_off_its_site_Å": 0.25, "largest_move_of_a_host_atom_Å": 0.5, "the_cell's_moment_μB": 1, "moment_on_the_guest_μB": 0.1, "highest_filled_orbital": {"eV": -0.09, "percent_on_the_guest": 6}, "lowest_empty_orbital": {"eV": 1.38, "percent_on_the_guest": 11}}, "0": {"nearest_atoms_Å": {"N": [1.94, 1.95, 1.97, 1.97]}, "guest_off_its_site_Å": 0.04, "largest_move_of_a_host_atom_Å": 0.41, "the_cell's_moment_μB": 0, "highest_filled_orbital": {"eV": 0.26, "percent_on_the_guest": 9}, "lowest_empty_orbital": {"eV": 6.49, "percent_on_the_guest": 2}}}}, "DD-RSH-CAM": {"moments_and_shares": "Hirshfeld's and Voronoi's, in our DFT code", "nearest_atoms_of_the_replaced_atom_Å": {"N": [1.56, 1.56, 1.56, 1.56]}, "by_charge": {"+1": {"nearest_atoms_Å": {"N": [1.94, 1.95, 2.0, 2.0]}, "guest_off_its_site_Å": 0.22, "largest_move_of_a_host_atom_Å": 0.56, "the_cell's_moment_μB": 1, "moment_on_the_guest_μB": 0.1, "highest_filled_orbital": {"eV": -0.1, "percent_on_the_guest": 5}, "lowest_empty_orbital": {"eV": 2.45, "percent_on_the_guest": 12}}, "0": {"nearest_atoms_Å": {"N": [1.95, 1.96, 1.97, 1.97]}, "guest_off_its_site_Å": 0.03, "largest_move_of_a_host_atom_Å": 0.41, "the_cell's_moment_μB": 0, "highest_filled_orbital": {"eV": 0.2, "percent_on_the_guest": 9}, "lowest_empty_orbital": {"eV": 7.27, "percent_on_the_guest": 2}}}}}, "structure": {"host": {"relaxed_in": "r²SCAN", "relaxed_by": "our DFT code", "cell": {"a": 3.61}, "sites": [["B", "4a", 0, 0, 0], ["N", "4c", 0.25, 0.25, 0.25]], "starting_structure": "a measured one from the Crystallography Open Database"}, "defect_in_r²SCAN": {"supercell_vectors_Å": [[-7.219, 0.0, 7.219], [0.0, 7.219, 7.219], [-7.219, 7.219, 0.0]], "the_16_nearest_atoms_from_the_guest_by_charge_Å": {"+1": [["N", -1.22, -0.98, 1.16], ["N", 1.14, -1.07, -1.2], ["N", 1.03, 1.25, 1.13], ["N", -1.16, 1.22, -1.06], ["B", 1.83, -1.76, 0.01], ["B", -0.12, -1.73, 1.9], ["B", -0.06, -1.76, -1.87], ["B", -1.94, -1.73, 0.07], ["B", 1.78, 0.17, 1.89], ["B", 1.82, 0.12, -1.87], ["B", -1.92, 0.17, -1.82], ["B", 1.78, 1.99, 0.06], ["B", -0.1, 1.98, -1.82], ["B", -1.94, 0.1, 1.89], ["B", -0.04, 1.99, 1.88], ["B", -1.91, 1.97, 0.0]], "0": [["N", -1.14, -1.14, 1.1], ["N", 1.15, 1.14, 1.1], ["N", 1.12, -1.12, -1.17], ["N", -1.12, 1.12, -1.17], ["B", -1.86, -0.04, 1.83], ["B", -0.04, -1.86, 1.83], ["B", 0.04, 1.87, 1.83], ["B", 1.87, 0.04, 1.83], ["B", -1.86, 1.86, -0.08], ["B", 1.86, -1.86, -0.08], ["B", -1.86, -1.86, 0.0], ["B", 1.86, 1.86, 0.0], ["B", 0.04, -1.86, -1.89], ["B", -1.86, 0.04, -1.9], ["B", 1.86, -0.04, -1.89], ["B", -0.04, 1.86, -1.89]]}}}, "notes": {"on all the methods": ["Charges from +2 to −2 were calculated, in a supercell of 128 atoms whose images lie 10.2 Å apart. There, at one mean-value k-point, away from Γ, VASP relaxed 37 defect structures with PBEsol, and then, with r²SCAN, the best at each charge that the defect held. A relaxation stops, often at its first step in the second functional, once it is predicted to gain under 4 meV more in the first or 8 meV in the second (16 after its first step), and that gain is counted. One that runs out of steps may have up to 50 meV left. The size correction (after Kumagai and Oba) uses a static permittivity of 6.9. Of the structures in PBEsol, 20 began from random distortions, at charges of +2, +1 and 0. Where PBEsol left other forms near the best there, the lowest few were relaxed in r²SCAN too. That stage found no clearly lower state that is counted.", "An electron that might trap itself beside it wasn't sought.", "At a charge of 0 the larger supercell changed the energy by far more than is usual, so the two cells may have relaxed to different structures, and the energies and levels there are less sure.", "Only the nearest neighbours are listed, so longer bonds may be left out.", "Every value leaves out spin–orbit coupling, which in r²SCAN hardly changes the host's gap.", "The host was relaxed with its symmetry kept. On a coarser k-mesh that both codes took, VASP's gap with the supercell's PAW files differs from our DFT code's in HSE06 by −0.008 eV (−0.1%), and in DD-RSH-CAM by −0.005 eV (−0.1%).", "DD-RSH-CAM's share of exact exchange comes from the electronic permittivity in r²SCAN, and wasn't made self-consistent. Fitted to the screening in the random-phase approximation on r²SCAN's bands, its inverse range is 1.65 Å⁻¹.", "The search can still miss a lower structure. In 91 settled defects of a random sample, twelve further random starting structures at each charge that they held lowered the least energy at some Fermi level by over 0.1 eV in 11, in r²SCAN's first supercell. The median of those falls was 0.4 eV (17% of the gap), and the largest 1.9 eV. Counting unstable charges too, 27 of 424 states fell by over 0.1 eV. This record's values include no such further random structures.", "To scale any error here, 0.1 eV is 1.7% of this crystal's gap in HSE06. The tests and other runs of ours that the methods' notes cite mostly used earlier builds of the programs."], "on r²SCAN": ["Aligned by the mean electrostatic potential, HSE06's valence-band top lies 0.70 eV below r²SCAN's, and its conduction-band bottom 0.11 eV above r²SCAN's, whose gap is 4.98 eV with the supercell's settings. Unless it is said below, a deep level stays put while those edges move, so its depth changes by that edge's shift.", "With r²SCAN, VASP also relaxed the states that are stable or nearly so in a larger supercell, of 280 atoms whose images lie 13.0 Å apart, and corrected them likewise. That changed their energies by −0.24 eV at +1, −0.20 eV at +1 with the hole trapped, −0.36 eV at +1 with the hole trapped in another way and −0.57 eV at 0. One more state was run in that cell, but at a charge of +2, not every run there finished and came to rest, so its energy is less sure. The results include those changes, while the structures are the first cell's. Any other charge takes the change of the nearest one that was repeated without a trapped carrier. Counting from the valence-band top, the first cell alone gave (+1/0) at 0.95 eV. A still larger cell might move (+1/0) and the formation energy by up to as much again, either way.", "At the level (+1/0) the hole is localised on and around one N (one with 3 B and 1 Y neighbours). Its energy is taken from the orbital that it empties, in the distorted cell with that orbital filled, since r²SCAN would spread it out, and moves with the valence-band top from r²SCAN to HSE06.", "At a charge of 0, it has 4 N at 1.96 Å, where B had 4 N at 1.56 Å. At a charge of +1 the defect has the localised hole. 40% of its orbital is on one N, with 27% on one Y nearby. The N's 3 bonds to B, of 1.50 Å, lengthen by 0.04 Å, and its bond to Y, of 1.97 Å, hardly changes.", "At a charge of +1 the defect can capture an electron from the conduction-band bottom, which frees 5.16 eV. The atoms then move, by 1.6 amu^½ Å in mass-weighted distance, and give 0.62 eV to phonons, so the emission peaks at 4.55 eV. That relaxation includes its change of +0.01 eV from the first supercell to the larger one in r²SCAN, since that cell changed the two charges' energies unequally. Of the first supercell's 0.61 eV, 0.17 eV is the correction for the cell's size, mostly for the ions' polarisation beyond it. The motion and its forces are only those within the cell. By the forces that set off that motion, the phonons' mean energy is 119 meV, and so the Huang–Rhys factor is 5.2. That makes the band 0.64 eV wide at half its height in the cold, and 0.65 eV at 300 K. The two states' parabolas cross 8.3 eV up, which is the classical barrier to capture without light. Any error in HSE06's gap passes into these energies. Stiff modes rule the phonons' mean energy, so the Huang–Rhys factor is a lower bound. In our tests of an earlier version of this method in GaN, emission peaks were 0.15 to 0.9 eV too low, or 4 to 26% of its gap.", "The supercell's shape and volume were held, and the strain around this Y reaches its images, so the formation energies may be too high or too low.", "Where Y has a partly filled d shell, its levels are less sure, since r²SCAN misplaces such a shell. HSE06 often makes so wide a gap too narrow, by a few tenths of an eV or, in the widest, by over 2 eV, so levels may lie further from one edge or both than is given, and one just inside the true gap may be missed. The edges' error also passes into the formation energies of charged states, and of those with a shallow or localised carrier.", "The formation energies count from the elements at 0 K, and not from a real growth, since a compound that limits that is held out so that predictions can be checked on it. So they don't tell how readily the defect forms, and may be below zero."], "on HSE06": ["Our DFT code then relaxed the perfect cell and five of the defect's structures in HSE06, on the same lattice. The perfect cell's atoms hardly moved. The valence-band top is the perfect cell's highest level, moved by HSE06's step from its k-point to the true top, and the gap of 5.8 eV is HSE06's by our DFT code.", "At each structure's end our DFT code searched for a lower electronic state, with the net spin free. The atoms were held in that search, so it can miss a state that is lower only once they have moved. At a charge of +2 the state that counts is that search's, with opposed moments and no net spin, and lies 0.16 eV below the state with no net spin from which the search began, which is part of its gain on relaxing.", "With r²SCAN, VASP also relaxed the states that are stable or nearly so in a larger supercell, of 280 atoms whose images lie 13.0 Å apart, and corrected them likewise. That changed their energies by −0.36 eV at +1 and −0.57 eV at 0. One more state was run in that cell, but at a charge of +2, not every run there finished and came to rest, so its energy is less sure. HSE06 wasn't run in that cell, and its energies at those charges are given the same changes. A still larger cell might move a level by up to as much again, either way. Any other charge takes the change of the nearest one that was repeated without a trapped carrier. Where its own hole is spread and not trapped, that state takes the change of the one without it.", "As the Fermi level rises through the gap, the defect's charge goes from +1 to 0. (+1/0) lies 0.29 eV above the valence-band top and 5.50 eV below the conduction-band bottom. No negative state was found to be stable in the gap.", "Counting from the valence-band top, the study from r²SCAN's energies, in the same gap, has (+1/0) at 0.63 eV. That study's energy at a charge of +1 isn't plain r²SCAN's, whose self-interaction tends to spread a carrier. The trapped hole's energy is taken from its orbital, as calculated in the same structure without that carrier.", "At a charge of 0, it has 4 N at 1.94 to 1.97 Å, where B had 4 N at 1.56 Å. At a charge of +1, with one unpaired electron and 52% of the atoms' spin on two N, it has 4 N at 1.93 to 2.01 Å, where B had 4 N at 1.56 Å, and lies 0.3 Å off the site.", "The defect's own relaxation in HSE06 gained 0.26 eV at +2, 0.01 eV at +1 and 0.01 eV at 0. With self-interaction taken out, the study in r²SCAN traps a hole 0.63 eV from the valence-band top, at a charge of +1. Methods can differ by half an eV or more on such a carrier, even on one structure.", "At a charge of +1 the defect can capture an electron from the conduction-band bottom, which frees 5.50 eV. The atoms then move, by 2.2 amu^½ Å in mass-weighted distance, and give 0.70 eV to phonons, so the emission peaks at 4.79 eV. That relaxation includes its change of +0.01 eV from the first supercell to the larger one in r²SCAN, since that cell changed the two charges' energies unequally. Of the first supercell's 0.69 eV, 0.17 eV is the correction for the cell's size, mostly for the ions' polarisation beyond it. The motion and its forces are only those within the cell. By the forces that set off that motion, the phonons' mean energy is 93 meV, and so the Huang–Rhys factor is 7.5. That makes the band 0.60 eV wide at half its height in the cold, and 0.62 eV at 300 K. The two states' parabolas cross 8.2 eV up, which is the classical barrier to capture without light. Any error in HSE06's gap passes into these energies. Stiff modes rule the phonons' mean energy, so the Huang–Rhys factor is a lower bound. This hybrid's light, as it's calculated here, wasn't checked against measurement.", "HSE06 often makes so wide a gap too narrow, by a few tenths of an eV or, in the widest, by over 2 eV, so levels may lie further from one edge or both than is given, and one just inside the true gap may be missed."], "on DD-RSH-CAM": ["Our DFT code then relaxed the perfect cell and five of the defect's structures in DD-RSH-CAM, on the same lattice. The perfect cell's atoms hardly moved. The valence-band top is the perfect cell's highest level, moved by DD-RSH-CAM's step from its k-point to the true top, and the gap of 6.5 eV is DD-RSH-CAM's by our DFT code. DD-RSH-CAM's share of exact exchange falls from 100% at short range to 22% at long range, which is the inverse of the crystal's electronic permittivity, and is half way between at 0.3 Å.", "At each structure's end our DFT code searched for a lower electronic state, with the net spin free. The atoms were held in that search, so it can miss a state that is lower only once they have moved. At a charge of +2 the state that counts is that search's, with opposed moments and no net spin, and lies 0.39 eV below the state with no net spin from which the search began, which is part of its gain on relaxing.", "With r²SCAN, VASP also relaxed the states that are stable or nearly so in a larger supercell, of 280 atoms whose images lie 13.0 Å apart, and corrected them likewise. That changed their energies by −0.36 eV at +1 and −0.57 eV at 0. One more state was run in that cell, but at a charge of +2, not every run there finished and came to rest, so its energy is less sure. DD-RSH-CAM wasn't run in that cell, and its energies at those charges are given the same changes. A still larger cell might move a level by up to as much again, either way. Any other charge takes the change of the nearest one that was repeated without a trapped carrier. Where its own hole is spread and not trapped, that state takes the change of the one without it.", "As the Fermi level rises through the gap, the defect's charge goes from +1 to 0. (+1/0) lies 0.72 eV above the valence-band top and 5.82 eV below the conduction-band bottom. No negative state was found to be stable in the gap.", "Counting from the valence-band top, the study from r²SCAN's energies, in HSE06's gap of 5.8 eV, has (+1/0) at 0.63 eV. That puts (+1/0) 5.16 eV below HSE06's conduction-band bottom. That study's energy at a charge of +1 isn't plain r²SCAN's, whose self-interaction tends to spread a carrier. The trapped hole's energy is taken from its orbital, as calculated in the same structure without that carrier.", "At a charge of 0, it has 4 N at 1.96 Å, where B had 4 N at 1.56 Å. At a charge of +1, with one unpaired electron and 51% of the atoms' spin on one N, it has 4 N at 1.94 to 2.00 Å, where B had 4 N at 1.56 Å.", "The defect's own relaxation in DD-RSH-CAM gained 0.55 eV at +2, 0.06 eV at +1 and 0.01 eV at 0. With self-interaction taken out, the study in r²SCAN traps a hole 0.63 eV from the valence-band top, at a charge of +1. Methods can differ by half an eV or more on such a carrier, even on one structure.", "At a charge of +1 the defect can capture an electron from the conduction-band bottom, which frees 5.82 eV. The atoms then move, by 1.9 amu^½ Å in mass-weighted distance, and give 0.79 eV to phonons, so the emission peaks at 5.03 eV. That relaxation includes its change of +0.01 eV from the first supercell to the larger one in r²SCAN, since that cell changed the two charges' energies unequally. Of the first supercell's 0.78 eV, 0.17 eV is the correction for the cell's size, mostly for the ions' polarisation beyond it. The motion and its forces are only those within the cell. By the forces that set off that motion, the phonons' mean energy is 113 meV, and so the Huang–Rhys factor is 7.0. That makes the band 0.71 eV wide at half its height in the cold, and 0.72 eV at 300 K. The two states' parabolas cross 7.9 eV up, which is the classical barrier to capture without light. Any error in DD-RSH-CAM's gap passes into these energies. Stiff modes rule the phonons' mean energy, so the Huang–Rhys factor is a lower bound. This hybrid's light, as it's calculated here, wasn't checked against measurement.", "The search can miss holes that are trapped on separate anions, and the hybrid was given a further start for them only where its notes say so, on one choice of atoms. So a state with several holes may lie lower than any here, by some tenths of an eV or more, which would move or add levels on the valence band's side."]}, "run_times": ["HSE06 single point, with a search for lower states, in our DFT code, 2 runs (128 atoms): 111 to 197 s each on 8 vCPUs (AMD EPYC).", "HSE06 relaxation, with a search for lower states, in our DFT code, 6 runs (128 atoms): 89 to 3,063 s each on 8 vCPUs (AMD EPYC, Intel Xeon).", "HSE06 band edges of the host in our DFT code (2 atoms): 5 s on 16 vCPUs (AMD EPYC).", "DD-RSH-CAM single point, with a search for lower states, in our DFT code, 2 runs (128 atoms): 117 to 286 s each on 8 vCPUs (AMD EPYC, Intel Xeon).", "DD-RSH-CAM relaxation, with a search for lower states, in our DFT code, 6 runs (128 atoms): 183 to 3,095 s each on 8 vCPUs (AMD EPYC, Intel Xeon).", "DD-RSH-CAM band edges of the host in our DFT code (2 atoms): 8 s on 16 vCPUs (AMD EPYC).", "HSE06 single point of a reference in our DFT code, 2 runs (2 to 12 atoms): 19 to 66 s each on 8 vCPUs (AMD EPYC, Intel Xeon).", "r²SCAN single point, with a search for lower states, in our DFT code, 3 runs (128 atoms): 72 to 142 s each on 8 vCPUs (Intel Xeon).", "r²SCAN single point of a reference in our DFT code, 2 runs (2 to 12 atoms): 3 to 10 s each on 8 vCPUs (AMD EPYC, Intel Xeon)."]}